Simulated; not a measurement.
{"formula": "MgNi2Ga", "space_group": "P4/mmm", "property": "plasma frequency and Fermi velocity", "method": {"name": "r²SCAN", "program": "The DFT code and BoltzTraP2 26.3.1", "known_error": "In our tests on 28 metals, its plasma frequencies missed the measured ones by 13% in the median and were mostly too high, most of all in the magnets Fe and FeSn, at 1.7 and 2.6 times the measured."}, "notes": ["BoltzTraP2 interpolated the bands from 6336 irreducible k-points. The sums over the Fermi surface are at 300 K, without spin–orbit coupling. The plasma frequency is Drude's, unscreened. All electrons are taken to have one mean free path λ, which isn't calculated. Correlations that make electrons heavier are left out."], "caution": "The crystal's structure or ground state is in some doubt; see the notes after the results.", "structure": {"cell": {"a": 2.939, "c": 5.936}, "sites": [["Mg", "1a", 0, 0, 0], ["Ni", "2h", 0.5, 0.5, 0.2776], ["Ga", "1b", 0, 0, 0.5]], "relaxed_in": "r²SCAN", "starting_structure": "a calculated one from the Open Quantum Materials Database"}, "values": {"plasma_frequency_eV": 6.36, "rms_fermi_velocity_1e5_m_per_s": 6.17, "resistivity_times_mean_free_path_1e-16_ohm_m2": 7.75, "lowest_plasma_frequency_eV": 6.06, "highest_plasma_frequency_eV": 6.51, "resistivity_times_mean_free_path_along_best_axis_1e-16_ohm_m2": 7.42, "resistivity_times_mean_free_path_along_worst_axis_1e-16_ohm_m2": 8.5}, "ground_state": {"method": "r²SCAN", "program": "dft", "energy_above_hull_meV_per_atom": 61, "magnetic_order": "none"}, "notes_on_the_results": {"notes": ["The plasma frequency is 6.51 eV in the ab plane and 6.06 along c, with a root mean square of 6.36. On their own k-mesh, these sums have 0.52 states per eV and atom at the Fermi level.", "The resistivity times λ is 7.42 × 10⁻¹⁶ Ω m² in the ab plane and 8.50 along c, with a harmonic mean of 7.75.", "The remaining notes are on the crystal's structure and ground state.", "Another structure of this formula, one from the Materials Project in space group Fm-3m, lies 19 meV per atom below the crystal."]}, "run_times": {"this_property": ["r²SCAN single point with band energies, 7 runs (4 atoms, 968 k-points): from 10 s (bands at 320 k-points) to 22 s (bands at 864 k-points) on 4 vCPUs, summing to 99 s.", "r²SCAN single point with band energies, 4 runs (4 atoms, 968 k-points): from 6 s (bands at 2,112 k-points) to 15 s (bands at 2,312 k-points) on 16 vCPUs, summing to 42 s.", "BoltzTraP2, band interpolation and Boltzmann transport, 4 runs (4 atoms, 4 bands): from 8 s (147 irreducible k-points) to 50 s (2,312 irreducible k-points) on 4 vCPUs (AMD EPYC), summing to 85 s.", "BoltzTraP2, band interpolation and Boltzmann transport (4 atoms, 4 bands, 6,336 irreducible k-points): 3.5 min on 32 vCPUs (AMD EPYC).", "Together these used 2.2 vCPU-hours."]}}